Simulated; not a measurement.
{"formula": "CeOs4P12", "space_group": "Im-3", "property": "relaxed structure and ground state", "method": {"name": "vdW-DF-cx", "program": "VASP 6.6.1", "in_general": "The crystal is relaxed with density functional theory in VASP, a plane-wave PAW code, using vdW-DF-cx, a nonlocal van der Waals functional, with spin. DFT starts from a learned potential's guess (PET-MAD or PET-OMat) where that lies near the starting structure, and from the starting structure too where the guess goes far. A few collinear magnetic orders are tried wherever a moment survives, and the relaxation keeps the starting symmetry unless such an order lowers it. All this is at 0 K, for perfectly ordered crystals, without zero-point energy, spin–orbit coupling or a Hubbard U. VASP gives the energies, forces and stresses, and our own optimiser moves the atoms and the cell, with the stress corrected for the finite cutoff."}, "notes": ["Ce's 4f electrons are in the valence. Functionals often place such levels poorly, and we haven't tested vdW-DF-cx on them."], "values": {"volume_Å3_per_atom": 15.48, "density_g_per_cm3": 8.03, "formation_energy_eV_per_atom": -0.672, "band_gap_eV": 0.24, "least_direct_gap_eV": 0.24, "magnetic_order": "none"}, "structure": {"cell": {"a": 8.074}, "sites": [["Ce", "2a", 0, 0, 0], ["Os", "8c", 0.25, 0.25, 0.25], ["P", "24g", 0, 0.1437, 0.3549]], "relaxed_in": "vdW-DF-cx", "starting_structure": "a calculated one from the Materials Project", "before_relaxation": {"space_group": "Im-3", "cell": {"a": 8.084}, "sites": [["Ce", "2a", 0, 0, 0], ["Os", "8c", 0.25, 0.25, 0.25], ["P", "24g", 0, 0.143, 0.3555]]}}, "notes_on_the_results": {"notes": ["Relaxed CeOs₄P₁₂: space group Im-3, 17 atoms in the primitive cell, 15.48 Å³ per atom, 8.03 g/cm³", "Neighbours: Ce has 12 P at 3.09 Å and 8 Os at 3.50 Å. Os has 6 P at 2.35 Å and 2 Ce at 3.50 Å [OsP₆ octahedron, angles 83 to 97°]. P has 2 P at 2.32 and 2.34 Å, 2 Os at 2.35 Å and 1 Ce at 3.09 Å.", "Formation energy: −0.672 eV per atom, from fcc Ce (space group Fm-3m), hcp Os (space group P6_3/mmc) and black P (space group Cmce; measured enthalpies usually start from red P or else from white P, which lies higher).", "Magnetism: no moments survive from a start with parallel spins.", "Band gap (vdW-DF-cx): 0.24 eV, direct, at Γ."]}, "run_times": {"this_calculation": ["VASP, vdW-DF-cx single point, 3 runs (17 atoms): from 2.3 min (3×3×3 k-mesh, spin-polarised, light settings) to 3.4 min (128 k-points) on 32 vCPUs, summing to 9.0 min.", "The learned potential PET-OMat, finite-difference Hessian to precondition DFT's relaxation (17 atoms): 10 s on 4 vCPUs (AMD EPYC).", "VASP, vdW-DF-cx relaxation (17 atoms, 32 k-points, 3 steps): 8.4 min on 32 vCPUs (AMD EPYC).", "VASP, vdW-DF-cx single point with band energies (17 atoms, 5×5×5 k-mesh, bands at 37 k-points): 3.6 min on 32 vCPUs (AMD EPYC).", "Together these used 11 vCPU-hours."]}}